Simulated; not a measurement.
{"formula": "La2YHfN4", "space_group": "P2/m", "property": "plasma frequency and Fermi velocity", "method": {"name": "r²SCAN", "program": "The DFT code and BoltzTraP2 26.3.1", "known_error": "In our tests on 28 metals, its plasma frequencies missed the measured ones by 13% in the median and were mostly too high, most of all in the magnets Fe and FeSn, at 1.7 and 2.6 times the measured."}, "notes": ["BoltzTraP2 interpolated the bands from 1162 irreducible k-points. The sums over the Fermi surface are at 300 K, without spin–orbit coupling. The plasma frequency is Drude's, unscreened. All electrons are taken to have one mean free path λ, which isn't calculated. Correlations that make electrons heavier are left out."], "structure": {"cell": {"a": 6.027, "b": 3.467, "c": 6.203, "beta": 108.76}, "sites": [["La", "1a", 0, 0, 0], ["La", "1e", 0.5, 0.5, 0], ["Y", "1f", 0, 0.5, 0.5], ["Hf", "1g", 0.5, 0, 0.5], ["N", "2m", 0.2575, 0, 0.7177], ["N", "2n", 0.2758, 0.5, 0.2872]], "relaxed_in": "r²SCAN", "starting_structure": "a calculated one from the Alexandria database"}, "values": {"plasma_frequency_eV": 4.31, "rms_fermi_velocity_1e5_m_per_s": 7.87, "resistivity_times_mean_free_path_1e-16_ohm_m2": 20.9, "lowest_plasma_frequency_eV": 4.17, "highest_plasma_frequency_eV": 4.45, "resistivity_times_mean_free_path_along_best_axis_1e-16_ohm_m2": 20.0, "resistivity_times_mean_free_path_along_worst_axis_1e-16_ohm_m2": 22.1}, "ground_state": {"method": "r²SCAN", "program": "dft", "energy_above_hull_meV_per_atom": 39, "magnetic_order": "none"}, "notes_on_the_results": {"notes": ["The plasma frequency is 4.45 eV along b, 4.31 at 15° from [101] and 4.17 at 14° from [10−1], with a root mean square of 4.31. On their own k-mesh, these sums have 0.18 states per eV and atom at the Fermi level.", "The resistivity times λ is 20.0 × 10⁻¹⁶ Ω m² along b, 20.6 along [101] and 22.1 at 2° from [10−1], with a harmonic mean of 20.9."]}, "run_times": {"this_property": ["r²SCAN single point with band energies, 5 runs (8 atoms, 384 k-points): from 11 s (bands at 174 k-points) to 17 s (bands at 1,162 k-points) on 16 vCPUs (AMD EPYC), summing to 65 s.", "BoltzTraP2, band interpolation and Boltzmann transport, 3 runs (8 atoms, 2 bands): from 4 s (174 irreducible k-points) to 7 s (1,162 irreducible k-points) on 4 vCPUs (AMD EPYC), summing to 15 s.", "Together these used 18 vCPU-minutes."]}}